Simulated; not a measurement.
{"formula": "NaLiRhF5", "space_group": "C2/c", "property": "band gap", "method": {"name": "HSE06, without phonons or spin–orbit coupling, but for the values that name the coupling", "program": "dft", "known_error": "In our tests on 13 compounds of Ru, Rh or Os without moments, to which it gave under 2.3 eV, HSE06's gap was always wider than the measured one, by 0.35 eV on average."}, "notes": ["If this gap lies between the filled and the empty d levels of Rh, excitations within that shell can absorb light far below it.", "HSE06's band edges were sought on its k-mesh, at points where the ground state's bands lie at or near their edges, and where its own levels pointed to a narrower gap. So a place that symmetry doesn't fix is usually taken from those bands, and is only rough.", "Coordinates of k are in the reciprocal axes of the conventional cell."], "values": {"band_gap_eV": 3.69, "gap_type": "indirect, but nearly direct", "valence_top_at": "near k = (0.62, 0, 0)", "conduction_bottom_at": "zone-boundary point k = (0, 1, 0)", "least_direct_gap_eV": 3.71, "least_direct_gap_at": "zone-boundary point k = (0, 1, 0)", "band_gap_with_spin_orbit_eV": 3.66}, "structure": {"cell": {"a": 6.483, "b": 9.165, "c": 7.171, "beta": 112.34}, "sites": [["Na", "4e", 0, 0.3514, 0.25], ["Li", "4e", 0, 0.6883, 0.25], ["Rh", "4a", 0, 0, 0], ["F", "4e", 0, 0.0933, 0.25], ["F", "8f", 0.1243, 0.1904, 0.6208], ["F", "8f", 0.1872, 0.4403, 0.9362]], "relaxed_in": "r²SCAN", "starting_structure": "a calculated one from the Alexandria database"}, "ground_state": {"method": "r²SCAN", "program": "dft", "energy_above_hull_meV_per_atom": 15, "band_gap_eV": 1.81, "magnetic_order": "none"}, "notes_on_the_results": {"notes": ["The gap with spin–orbit coupling is HSE06's, less the 0.03 eV that the coupling takes from the gap in r²SCAN on this structure."]}, "run_times": {"this_property": ["HSE06 single point with band energies (16 atoms, 48 k-points, bands at 4 k-points): 26 s on 16 vCPUs (Intel Xeon).", "r²SCAN+SOC single point with band energies (16 atoms, 48 k-points, with a search for the band edges over many further k-points): 21 s on 16 vCPUs (Intel Xeon).", "Together these used 13 vCPU-minutes.", "Of these, the runs added for a study of the band edges with spin–orbit coupling (methods run: r²SCAN+SOC) used 5.6 vCPU-minutes.", "A calculation may also rest on runs that weren't added for it."]}}